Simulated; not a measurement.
{"formula": "WCo2Rh", "space_group": "Cmcm", "property": "plasma frequency and Fermi velocity", "method": {"name": "r²SCAN", "program": "The DFT code and BoltzTraP2 26.3.1", "known_error": "In our tests on 28 metals, its plasma frequencies missed the measured ones by 13% in the median and were mostly too high, most of all in the magnets Fe and FeSn, at 1.7 and 2.6 times the measured."}, "notes": ["BoltzTraP2 interpolated the bands from 1215 irreducible k-points. The sums over the Fermi surface are at 300 K, without spin–orbit coupling. The plasma frequency is Drude's, unscreened. All electrons are taken to have one mean free path λ, which isn't calculated. Correlations that make electrons heavier are left out.", "These are the figures of the magnetic order that is given, and can change much with that order.", "The remaining notes are on the crystal's structure and ground state.", "r²SCAN puts the magnetic metals Cr, Fe and Co too low in energy beside many of their compounds, so one that has been made can seem unstable, most of all where that element is among its competing phases.", "r²SCAN can give a metal moments that are too large, or that the real one lacks, and can choose the wrong order."], "structure": {"cell": {"a": 5.315, "b": 8.937, "c": 4.208}, "sites": [["W", "4c", 0, 0.1626, 0.25], ["Co", "8g", 0.2436, 0.9209, 0.25], ["Rh", "4c", 0, 0.6616, 0.25]], "relaxed_in": "r²SCAN", "starting_structure": "a calculated one from the Open Quantum Materials Database"}, "values": {"plasma_frequency_eV": 2.94, "rms_fermi_velocity_1e5_m_per_s": 2.89, "resistivity_times_mean_free_path_1e-16_ohm_m2": 18.3, "lowest_plasma_frequency_eV": 2.79, "highest_plasma_frequency_eV": 3.08, "resistivity_times_mean_free_path_along_best_axis_1e-16_ohm_m2": 16.9, "resistivity_times_mean_free_path_along_worst_axis_1e-16_ohm_m2": 21.2}, "ground_state": {"method": "r²SCAN", "program": "dft", "energy_above_hull_meV_per_atom": 64, "magnetic_order": "antiferromagnetic"}, "notes_on_the_results": {"notes": ["The plasma frequency is 3.08 eV along a, 2.95 along c and 2.79 along b, with a root mean square of 2.94. On their own k-mesh, these sums have 0.50 states per eV and atom at the Fermi level.", "The resistivity times λ is 16.9 × 10⁻¹⁶ Ω m² along a, 17.2 along c and 21.2 along b, with a harmonic mean of 18.3."]}, "run_times": {"this_property": ["r²SCAN single point with band energies, 11 runs (16 atoms, 432 k-points, spin-polarised): from 27 s (bands at 80 k-points) to 80 s (bands at 320 k-points) on 16 vCPUs, summing to 10 min.", "BoltzTraP2, band interpolation and Boltzmann transport, 4 runs (16 atoms, 18 bands): from 4 s (180 irreducible k-points) to 12 s (1,215 irreducible k-points) on 4 vCPUs (Intel Xeon), summing to 26 s.", "Together these used 2.8 vCPU-hours."]}}